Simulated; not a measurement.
{"material": "amorphous SiO₂/largely crystalline HfO₂ with an oxide layer of 50% La and 50% Sm", "family": "dipole layers between amorphous silica and largely crystalline hafnia", "design": {"dopant": "La", "codopant": "Sm", "share": 50}, "added_cations_1e14_per_cm2": {"La": 3.63, "Sm": 3.63}, "method": "Learned potentials made this structure. NEP89 quenched the two films, and PET-MAD relaxed them, and then, with every mass set to 25 u, melted the middle of the stack at 5000 K, held it at 3200 K for 4.5 ps, cooled it to 1400 K in 9 ps and then to 100 K, and relaxed it. r²SCAN in our DFT code at 500 eV (PAW, Γ point, dipole correction) then relaxed it for up to 12 steps, towards 0.12 eV/Å. Atoms tagged 0 stayed where the potentials put them, and those tagged 2 moved as one body. The undoped stacks' and crystalline oxides' values were calculated beforehand in our DFT code, with the same PAW files. A threshold shift is the vacuum step of a blank, which is the same stack with a layer of HfO₂, less this stack's. The learned potential is poor for open 4f shells, so it melted Y in place of Sm, and only the DFT relaxation tells the two apart. There Sm is trivalent, with its 4f electrons held in the core, so their levels are left out of the gap.", "check_against_measurements": "This method missed its check: for six elements, differences between mean shifts were 0.32 V off, where 0.25 was allowed and predicting no change gives 0.44. That supports a large change's direction, and not its size. The other quantities are unchecked. No measured shift was compared for Sm.", "limits": "There is no silicon channel, gate metal or fixed charge, and the layer was put at the interface by hand. The potentials have no explicit long-range electrostatics. PET-MAD's energies favour large dipoles more than r²SCAN's do, so it probably exaggerates differences between layers. The slab's free faces can set its gap. The melt's height is fixed by an assumed volume for each oxide, which the added thickness mostly repeats.", "note": "This is one small glass. Its step scatters from glass to glass by 0.6 to 1.2 V, depending on the layer, so only the mean of many is a prediction. A state's shares are as our DFT code divides it among the atoms, and another division would give other shares.", "caution": "Some of these results are doubtful; see the notes after them.", "zero_of_the_shifts": "The blank only adds HfO₂ to HfO₂, which should shift nothing, yet its vacuum step lies 0.26 ± 0.05 V from that of the stack with no layer, for an unknown cause. So the zero of these shifts is unsure by about that much, and those from the blank were mostly more negative than the measured ones.", "threshold_shift_of_all_cells_V": {"mean": -0.546, "standard_error": 0.072, "cells": 128, "mean_from_the_stack_with_no_layer": -0.282}, "r2SCAN": {"vacuum_step_hafnia_less_silica_eV": -1.113, "slab_gap_eV": 4.138, "highest_filled_state_shares": {"O": 0.94, "Si": 0.0, "Hf": 0.05, "La": 0.0, "Sm": 0.0}, "lowest_empty_state_shares": {"O": 0.42, "Si": 0.0, "Hf": 0.32, "La": 0.21, "Sm": 0.05}, "threshold_shift_V": -0.815, "largest_force_left_eV_per_angstrom": 0.285, "dopants": {"La": {"effective_coordination_number": 5.69, "oxygen_bond_angstrom": 2.462, "share_of_its_oxygens_on_Si": 0.57, "share_of_its_oxygens_on_Hf": 0.48}, "Sm": {"effective_coordination_number": 4.91, "oxygen_bond_angstrom": 2.293, "share_of_its_oxygens_on_Si": 0.52, "share_of_its_oxygens_on_Hf": 0.62}}, "Si_O_Si_bridges": 40, "oxygens_on_one_Si": 17, "O_O_bonds": 0}, "structure_from_the_learned_potentials": {"cell_angstrom": [10.5, 10.5, 29.0], "elements": "O O O O Si O O Si Si Si O O Si O O O O Si Si O O O O O Si Si O Si O O O O O Si Si Si O Si Si Si Si O O O O O O Si O O O O O O O O O O Si Si Si O O Si O O Si O O O Si O O O O O Hf O O Hf O O O O Hf O O O O O O O Hf O Hf O Hf O O Hf O O Hf Hf Hf Hf O Hf Hf O O Hf O O Hf O O O O O O Hf Hf O Hf O O O O O Hf Hf Hf O O Hf O Hf O O Hf O O O O O La Sm La La O O Sm O Sm O La O Sm O O O O O", "tags": "10110100000110001001000101100101011111111000110110010101111011101001000121111222212212211111221112221112111221121212212121112112121222221221122211111111111111111111", "positions_angstrom": [[1.373, 5.607, 10.534], [8.428, 9.501, 7.196], [1.156, 2.526, 9.432], [0.304, 0.176, 13.362], [6.46, 1.243, 5.72], [5.275, 10.118, 13.813], [7.334, 5.438, 5.437], [0.918, 10.482, 6.234], [5.293, 10.36, 7.965], [8.407, 6.592, 5.895], [3.147, 2.494, 5.803], [9.565, 5.95, 9.486], [9.158, 1.226, 9.782], [2.041, 4.934, 5.773], [6.105, 4.55, 7.687], [6.341, 0.931, 7.312], [5.052, 10.496, 9.548], [0.314, 2.493, 8.047], [7.405, 8.448, 7.892], [2.371, 10.17, 9.833], [0.814, 1.424, 6.956], [8.409, 8.034, 5.065], [5.873, 8.886, 7.503], [6.716, 9.092, 11.985], [0.693, 5.272, 6.641], [4.022, 2.496, 12.598], [5.228, 3.466, 12.236], [3.574, 0.929, 5.848], [9.287, 2.164, 8.44], [4.802, 5.124, 10.057], [3.861, 0.274, 7.324], [2.375, 9.137, 17.849], [2.281, 0.068, 5.336], [1.007, 9.536, 9.088], [3.809, 10.384, 10.569], [1.353, 9.557, 13.867], [4.956, 7.459, 13.364], [0.574, 6.441, 9.362], [7.809, 9.277, 10.806], [9.83, 3.685, 14.613], [3.858, 0.349, 14.54], [7.872, 6.982, 7.387], [10.147, 10.115, 5.285], [5.003, 0.852, 5.05], [7.888, 0.312, 10.229], [0.81, 8.055, 9.67], [0.218, 3.897, 7.306], [5.822, 4.069, 10.86], [2.664, 3.354, 12.816], [9.927, 5.966, 5.87], [1.153, 6.205, 7.868], [3.671, 1.293, 11.484], [7.592, 0.254, 5.059], [9.187, 8.887, 11.58], [3.555, 4.084, 7.814], [5.545, 2.927, 9.657], [4.175, 9.131, 11.499], [7.251, 4.615, 11.171], [9.869, 7.939, 12.714], [6.264, 4.364, 6.055], [5.254, 8.912, 12.712], [10.388, 0.093, 9.681], [9.884, 6.378, 12.413], [4.898, 4.13, 8.727], [9.395, 2.243, 11.033], [6.743, 2.852, 5.605], [3.355, 4.049, 6.188], [9.265, 8.291, 14.162], [0.94, 9.397, 7.438], [4.732, 4.597, 5.5], [8.635, 9.6, 5.587], [7.516, 8.39, 9.506], [4.477, 9.507, 22.135], [10.189, 0.51, 16.308], [8.12, 0.71, 20.074], [8.736, 2.751, 18.173], [1.974, 7.406, 16.558], [7.246, 0.761, 23.894], [1.948, 9.506, 21.929], [0.706, 2.508, 23.517], [7.246, 7.764, 23.906], [5.75, 5.797, 18.453], [7.246, 4.256, 23.901], [4.803, 4.262, 23.943], [7.428, 2.604, 19.804], [4.802, 7.756, 23.946], [4.482, 2.51, 22.13], [8.431, 7.753, 20.263], [3.12, 0.553, 20.27], [4.411, 7.762, 16.576], [0.573, 4.692, 19.033], [5.477, 9.4, 18.572], [5.951, 2.508, 23.523], [9.724, 9.507, 22.138], [1.793, 6.017, 19.847], [4.526, 4.482, 15.691], [10.006, 4.655, 17.444], [4.804, 0.76, 23.946], [7.197, 6.016, 21.945], [5.95, 9.507, 23.527], [2.806, 6.351, 18.094], [3.252, 7.802, 20.238], [6.087, 9.932, 16.727], [0.701, 6.008, 23.519], [1.662, 0.336, 16.892], [1.743, 9.417, 19.813], [7.161, 8.84, 15.574], [3.363, 7.758, 22.414], [5.946, 6.009, 23.527], [8.165, 4.35, 20.334], [1.36, 9.094, 15.452], [8.61, 7.76, 22.428], [3.168, 4.442, 20.306], [7.196, 9.509, 21.941], [7.336, 6.116, 19.739], [4.48, 6.01, 22.127], [10.058, 4.262, 23.948], [8.925, 4.805, 15.428], [1.999, 7.761, 23.893], [5.956, 7.594, 20.165], [9.726, 6.012, 22.133], [9.094, 0.662, 17.936], [7.12, 9.244, 19.857], [2.523, 2.124, 17.522], [3.366, 4.259, 22.411], [7.341, 0.969, 16.597], [0.2, 6.504, 16.737], [1.953, 2.51, 21.929], [0.727, 7.729, 19.803], [1.999, 4.255, 23.886], [4.55, 7.447, 18.673], [3.368, 0.758, 22.412], [8.614, 4.26, 22.426], [10.059, 0.76, 23.946], [9.729, 2.512, 22.134], [0.704, 9.506, 23.518], [2.622, 6.346, 14.967], [8.616, 0.759, 22.423], [1.999, 0.756, 23.882], [8.331, 5.698, 17.909], [4.762, 6.485, 15.12], [1.95, 6.014, 21.933], [10.057, 7.756, 23.95], [7.201, 2.514, 21.94], [0.469, 0.234, 18.768], [8.094, 9.421, 18.092], [8.571, 0.2, 14.444], [3.51, 2.501, 19.453], [6.59, 4.098, 16.69], [1.062, 1.848, 11.637], [0.076, 3.999, 13.18], [1.015, 8.24, 12.9], [2.72, 3.197, 15.569], [2.902, 9.894, 13.559], [9.313, 4.649, 11.11], [4.358, 1.89, 14.062], [1.791, 5.794, 12.659], [6.63, 6.06, 15.554], [8.49, 7.112, 15.879], [4.285, 0.087, 16.096], [5.727, 2.747, 18.91], [8.889, 2.408, 14.417], [0.518, 3.601, 15.827], [2.303, 1.125, 15.107]]}, "structure_after_r2SCAN": {"cell_angstrom": [10.5, 10.5, 29.0], "elements": "O O O O Si O O Si Si Si O O Si O O O O Si Si O O O O O Si Si O Si O O O O O Si Si Si O Si Si Si Si O O O O O O Si O O O O O O O O O O Si Si Si O O Si O O Si O O O Si O O O O O Hf O O Hf O O O O Hf O O O O O O O Hf O Hf O Hf O O Hf O O Hf Hf Hf Hf O Hf Hf O O Hf O O Hf O O O O O O Hf Hf O Hf O O O O O Hf Hf Hf O O Hf O Hf O O Hf O O O O O La Sm La La O O Sm O Sm O La O Sm O O O O O", "tags": "10110100000110001001000101100101011111111000110110010101111011101001000121111222212212211111221112221112111221121212212121112112121222221221122211111111111111111111", "positions_angstrom": [[1.322, 5.559, 10.465], [8.428, 9.501, 7.196], [1.114, 2.53, 9.45], [0.115, 0.003, 13.164], [6.46, 1.243, 5.72], [5.032, 9.859, 13.897], [7.334, 5.438, 5.437], [0.918, 10.482, 6.234], [5.293, 10.36, 7.965], [8.407, 6.592, 5.895], [3.147, 2.494, 5.803], [9.528, 6.028, 9.407], [9.151, 1.15, 9.74], [2.041, 4.934, 5.773], [6.105, 4.55, 7.687], [6.341, 0.931, 7.312], [5.073, 10.499, 9.538], [0.314, 2.493, 8.047], [7.405, 8.448, 7.892], [2.377, 10.157, 9.815], [0.814, 1.424, 6.956], [8.409, 8.034, 5.065], [5.873, 8.886, 7.503], [6.704, 9.188, 12.028], [0.693, 5.272, 6.641], [4.013, 2.453, 12.517], [5.194, 3.476, 12.234], [3.574, 0.929, 5.848], [9.287, 2.164, 8.44], [4.785, 5.143, 10.032], [3.861, 0.274, 7.324], [2.322, 8.927, 17.614], [2.281, 0.068, 5.336], [1.025, 9.513, 9.076], [3.822, 10.358, 10.535], [1.218, 9.423, 13.63], [4.993, 7.274, 13.149], [0.554, 6.457, 9.339], [7.753, 9.222, 10.773], [9.681, 3.522, 14.495], [3.579, 0.286, 14.34], [7.872, 6.982, 7.387], [10.147, 10.115, 5.285], [5.003, 0.852, 5.05], [7.874, 0.225, 10.138], [0.839, 8.045, 9.666], [0.218, 3.897, 7.306], [5.786, 4.102, 10.865], [2.644, 3.279, 12.749], [9.927, 5.966, 5.87], [1.153, 6.205, 7.868], [3.7, 1.286, 11.386], [7.592, 0.254, 5.059], [9.107, 8.711, 11.491], [3.555, 4.084, 7.814], [5.551, 2.944, 9.666], [4.207, 9.078, 11.424], [7.197, 4.667, 11.201], [9.786, 7.768, 12.627], [6.264, 4.364, 6.055], [5.229, 8.79, 12.657], [10.387, 0.045, 9.645], [9.792, 6.2, 12.387], [4.898, 4.13, 8.727], [9.357, 2.085, 11.042], [6.743, 2.852, 5.605], [3.355, 4.049, 6.188], [9.278, 8.193, 14.083], [0.94, 9.397, 7.438], [4.732, 4.597, 5.5], [8.635, 9.6, 5.587], [7.405, 8.322, 9.505], [4.4, 9.257, 21.874], [10.111, 0.285, 16.022], [8.067, 0.438, 19.773], [8.687, 2.511, 17.895], [1.976, 7.231, 16.342], [7.169, 0.511, 23.633], [1.872, 9.256, 21.667], [0.629, 2.258, 23.256], [7.169, 7.514, 23.645], [5.668, 5.611, 18.223], [7.169, 4.006, 23.639], [4.726, 4.012, 23.682], [7.409, 2.358, 19.514], [4.726, 7.506, 23.684], [4.405, 2.26, 21.868], [8.384, 7.462, 20.017], [3.065, 0.281, 20.021], [4.362, 7.634, 16.289], [0.572, 4.437, 18.825], [5.582, 9.143, 18.167], [5.874, 2.258, 23.262], [9.648, 9.257, 21.876], [1.775, 5.801, 19.588], [4.625, 4.291, 15.382], [9.961, 4.474, 17.277], [4.727, 0.51, 23.684], [7.12, 5.766, 21.684], [5.873, 9.257, 23.265], [2.807, 6.135, 17.826], [3.206, 7.573, 19.976], [5.745, 9.72, 16.255], [0.624, 5.758, 23.258], [1.629, 0.178, 16.644], [1.67, 9.189, 19.554], [7.013, 8.712, 15.229], [3.286, 7.508, 22.153], [5.869, 5.759, 23.265], [8.106, 4.097, 20.087], [1.401, 8.94, 15.19], [8.533, 7.51, 22.167], [3.141, 4.253, 20.07], [7.119, 9.259, 21.68], [7.221, 5.86, 19.524], [4.403, 5.76, 21.865], [9.982, 4.012, 23.686], [8.874, 4.728, 15.274], [1.922, 7.511, 23.631], [5.909, 7.439, 19.915], [9.649, 5.762, 21.872], [9.05, 0.393, 17.65], [7.179, 8.987, 19.525], [2.419, 1.959, 17.284], [3.289, 4.009, 22.15], [7.154, 0.647, 16.395], [0.237, 6.309, 16.585], [1.876, 2.26, 21.667], [0.68, 7.494, 19.548], [1.923, 4.005, 23.624], [4.535, 7.266, 18.424], [3.291, 0.508, 22.15], [8.537, 4.01, 22.165], [9.982, 0.509, 23.685], [9.652, 2.262, 21.872], [0.628, 9.256, 23.257], [2.63, 6.065, 14.807], [8.54, 0.509, 22.162], [1.922, 0.506, 23.621], [8.289, 5.482, 17.768], [4.815, 6.285, 14.901], [1.873, 5.764, 21.672], [9.98, 7.506, 23.689], [7.125, 2.264, 21.678], [0.434, 0.04, 18.483], [8.312, 9.027, 17.812], [8.417, 0.048, 14.228], [3.512, 2.282, 19.201], [6.683, 3.829, 16.327], [1.043, 1.699, 11.651], [0.005, 3.764, 13.095], [0.94, 8.082, 12.703], [2.627, 3.208, 15.397], [2.689, 9.958, 13.195], [9.293, 4.504, 10.927], [4.333, 1.728, 13.929], [1.682, 5.632, 12.603], [6.626, 5.968, 15.476], [8.466, 7.14, 15.956], [3.846, -0.051, 15.934], [5.752, 2.561, 18.586], [8.59, 2.348, 14.369], [0.343, 3.362, 15.71], [2.093, 1.109, 14.802]]}, "notes_on_the_results": {"known_limit": "Where our DFT code holds a lanthanide's 4f shell in the core, it uses pslibrary's PAW files with an added f projector. That projector was set by agreement with VASP, so a repeat in VASP isn't wholly independent. "}, "run_times": ["melt and quench of 2 cells with the learned potential PET-MAD, 64 runs (164 atoms): 2,513 to 6,662 s each on 4 vCPUs (AMD EPYC, Intel Xeon).", "r²SCAN relaxation in our DFT code, 128 runs (164 atoms): 166 to 1,082 s each on 16 vCPUs (AMD EPYC, Intel Xeon).", "HSE06 single point in our DFT code, 4 runs (164 atoms): 564 to 1,004 s each on 16 vCPUs (AMD EPYC, Intel Xeon)."]}